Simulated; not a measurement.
{"formula": "TiV4Mo", "space_group": "F-43m", "property": "electric field gradients and quadrupole couplings", "method": {"name": "r²SCAN", "program": "dft", "known_error": "In our tests on 74 crystals, 83 quadrupole couplings of various elements lay typically 10% from the measured ones, and within 25% four times in five, though small ones can be far off."}, "notes": ["The gradients are for atoms at rest. Vzz is the tensor's principal value of largest size. A coupling is the size of eQVzz/h, for the isotope's tabulated quadrupole moment Q (Stone, IAEA, INDC(NDS)-0833, 2021)."], "values": {"sites": {"Ti": {"Vzz_1e21_V_per_m2": 0.0}, "V": {"Vzz_1e21_V_per_m2": 3.66, "asymmetry": 0.0, "Vzz_axis": "along ⟨111⟩", "isotope": "51V", "quadrupole_coupling_size_MHz": 4.6, "highest_NQR_line_MHz": 0.986}, "Mo": {"Vzz_1e21_V_per_m2": 0.0}}}, "structure": {"cell": {"a": 7.009}, "sites": [["Ti", "4a", 0, 0, 0], ["V", "16e", 0.6253, 0.6253, 0.6253], ["Mo", "4c", 0.25, 0.25, 0.25]], "relaxed_in": "r²SCAN", "starting_structure": "a calculated one from the Alexandria database"}, "ground_state": {"method": "r²SCAN", "program": "dft", "energy_above_hull_meV_per_atom": 56, "magnetic_order": "none"}, "notes_on_the_results": {"notes": ["Among the atoms of V, Vzz lies along 4 different directions.", "By Löwdin's projections, V's d orbitals hold 4.06 electrons, and dxy + dx²−y² − (dxz + dyz)/2 − dz² is −0.20, with z along the axis of Vzz. These counts move charge from anions to cations, so they compare only between sites with like neighbours, and to about 0.03 electron. A positive imbalance makes Vzz more positive, but uneven p orbitals, which aren't counted, often outweigh it."]}, "run_times": {"this_property": ["r²SCAN single point with electric field gradients, 2 runs (6 atoms): 12 s (13×13×13 k-mesh) and 23 s (17×17×17 k-mesh) on 4 vCPUs (AMD EPYC).", "r²SCAN single point (6 atoms, 1,024 k-points): 9 s on 4 vCPUs (AMD EPYC).", "Together these used 2.9 vCPU-minutes."]}}